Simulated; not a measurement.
{"formula": "Al2SiO5", "space_group": "P-1", "property": "point defect", "of": {"defect": "Al on Si's site", "site": ["Si", "2i", 0.3106, 0.2912, 0.6684]}, "method": {"name": "DD-RSH-CAM supercell at one k-point, with the atoms relaxed from where r²SCAN left them after a search in PBEsol (or, for a state with two separate holes, where PBEsol+U then moved them), and corrected for its size, with r²SCAN's changes of energy in a larger supercell of 224 atoms", "program": "VASP 6.6.1, with our DFT code for the band gap and the permittivities, and pydefect 0.10.1 for the correction", "known_error": "This sort of defect wasn't checked systematically, but donors' levels deeper than 0.1 eV were 0.4 eV from measured ones on average, and anion vacancies' 0.2 eV; those tests had no larger supercell and no relaxation in the hybrid. No level for a second hole on a separate O was checked against measurement."}, "notes": ["In our tests on nine oxides of Zn, Cd or main-group metals, DD-RSH-CAM's gap was always wider than the measured one, by 0.7 eV on average. So this gap may be too wide, and levels may lie nearer one edge or both than is given.", "The remaining notes are on the crystal's structure and ground state.", "The gap in r²SCAN is typically 20 to 30% too narrow, by our tests."], "values": {"host_band_gap_eV": 9.99, "stable_charges": [1, 0, -1], "further_charges_may_be_stable": true, "transition_levels": [{"charges": "+1/0", "above_valence_band_eV": 1.99, "below_conduction_band_eV": 8.0}, {"charges": "0/-1", "above_valence_band_eV": 2.79, "below_conduction_band_eV": 7.2}], "capture_of_a_carrier": {"charge_before": 0, "captures": "electron", "zero_phonon_line_eV": 7.2, "relaxation_energy_eV": 1.84, "mean_phonon_energy_meV": 76, "huang_rhys_factor": 24.2, "classical_barrier_to_nonradiative_capture_eV": 3.9, "emission_peak_if_radiative_eV": 5.36, "emission_width_at_300_K_eV": 0.93}}, "structure": {"cell": {"a": 5.572, "b": 7.126, "c": 7.851, "alpha": 74, "beta": 89.98, "gamma": 78.88}, "sites": [["Al", "2i", 0.042, 0.3246, 0.296], ["Al", "2i", 0.1405, 0.9004, 0.3864], ["Al", "2i", 0.3357, 0.1115, 0.083], ["Al", "2i", 0.4504, 0.7028, 0.6988], ["Si", "2i", 0.2065, 0.7037, 0.065], ["Si", "2i", 0.3106, 0.2912, 0.6684], ["O", "2i", 0.0344, 0.2911, 0.0533], ["O", "2i", 0.0711, 0.2823, 0.5547], ["O", "2i", 0.1392, 0.8785, 0.6307], ["O", "2i", 0.1669, 0.8914, 0.1524], ["O", "2i", 0.2558, 0.4983, 0.2309], ["O", "2i", 0.2555, 0.501, 0.7249], ["O", "2i", 0.3192, 0.1223, 0.3151], ["O", "2i", 0.3711, 0.1094, 0.8532], ["O", "2i", 0.4352, 0.7167, 0.9354], ["O", "2i", 0.4549, 0.7249, 0.4546]], "relaxed_in": "r²SCAN", "starting_structure": "a measured one from the Crystallography Open Database"}, "ground_state": {"method": "r²SCAN", "program": "our DFT code", "energy_above_hull_meV_per_atom": 0, "magnetic_order": "none"}, "notes_on_the_results": {"notes": ["Charges from +1 to −1 were calculated, in a supercell of 96 atoms whose images lie 9.6 Å apart. There, at one mean-value k-point, away from Γ, VASP relaxed 36 defect structures with PBEsol, and then, with r²SCAN, the best at each charge that the defect held. A relaxation stops, often at its first step in the second functional, once it is predicted to gain under 4 meV more in the first or 8 meV in the second, and that gain is counted. One that runs out of steps may have up to 50 meV left. The size correction (after Kumagai and Oba) uses a static permittivity of 7.7 to 8.3 by axis. Each of two sites of Si had its own search through the charges. The numbers here are for the site Si2, on which the defect costs least in r²SCAN, to within 0.05 eV, at a charge of 0.", "VASP then relaxed the perfect cell and four of the defect's structures in DD-RSH-CAM, on the same lattice. The perfect cell's atoms moved by up to 0.03 Å, which gained 0.23 eV, and the defect's structures were given the same moves beforehand. The valence-band top is the perfect cell's highest level, moved by r²SCAN's step from its k-point to the true top. The gap of 9.99 eV is DD-RSH-CAM's by our DFT code on r²SCAN's structure, plus the 0.05 eV by which relaxing widened it at the cell's k-point. DD-RSH-CAM's share of exact exchange falls from 100% at short range to 34% at long range, which is the inverse of the crystal's electronic permittivity, and is half way between at 0.3 Å.", "With r²SCAN, VASP also relaxed the states that are stable or nearly so in a larger supercell, of 224 atoms whose images lie 13.2 Å apart, and corrected them likewise. That changed their energies by 0.00 eV at 0 and +0.01 eV at −1. DD-RSH-CAM wasn't run in that cell, and its energies at those charges are given the same changes.", "At a charge of +1, DD-RSH-CAM was also run on a state with two holes on separate O atoms and parallel spins, which PBEsol and r²SCAN seldom keep. For its structure, VASP relaxed the state at a charge of 0 in PBEsol with a Hubbard U of 7 eV on O's 2p shell. It then started a second hole on each of two likely O atoms nearby, in turn, and kept the lowest result. The atoms' moves as that hole settled were added to the structure that the hybrid has at 0, and the hybrid relaxed them from there. No energy here includes the U. That state takes the same change from the larger supercell as the state at a charge of 0. With its holes 2.7 Å apart, and both 1.7 Å from the defect, it lies 0.66 eV below the search's own state at a charge of +1, and so is the one that counts. The search's state has no spin, and holds both holes in an O–O bond of 1.48 Å, a peroxide. The search may have missed a peroxide on another pair of O atoms that is lower than either state. That would put the second hole's level further above the valence-band top, and could leave the charge between the two levels unstable. The separate holes were calculated on no other pair of O atoms, nor with opposed spins, so a state with two holes may lie lower than any here. Nor was a third hole started on a further O, which might add a level.", "As the Fermi level rises through the gap, the defect's charge goes from +1 to 0, then −1. (+1/0) lies 1.99 eV above the valence-band top and 8.00 eV below the conduction-band bottom. (0/−1) lies 2.79 eV above the valence-band top and 7.20 eV below the conduction-band bottom.", "Counting from the valence-band top, the study from r²SCAN's energies, in HSE06's gap of 7.7 eV, has (0/−1) at 1.98 eV. That puts (0/−1) 5.72 eV below HSE06's conduction-band bottom. That study's energy at a charge of 0 isn't plain r²SCAN's, whose self-interaction tends to spread a carrier. The trapped hole's energy is taken from its orbital, as calculated in the same structure without that carrier.", "At a charge of −1, it has 4 O at 1.74 Å, where Si had 4 O at 1.63 Å. At a charge of 0, with one unpaired electron and 87% of the atoms' spin on one O, it has 4 O at 1.70 to 1.85 Å, where Si had 4 O at 1.63 Å. At a charge of +1, with two unpaired electrons and 86% of the atoms' spin on two O, it has 4 O at 1.68 to 1.81 Å, where Si had 4 O at 1.63 Å.", "The defect's own relaxation in DD-RSH-CAM gained 0.01 eV at +1, 0.86 eV at 0 and 0.02 eV at −1. With self-interaction taken out, the study in r²SCAN traps a hole 1.98 eV from the valence-band top, at a charge of 0. Methods can differ by half an eV or more on such a carrier, even on one structure.", "At a charge of 0 the defect can capture an electron from the conduction-band bottom, which frees 7.20 eV. The atoms then move, by 1.7 amu^½ Å in mass-weighted distance, and give 1.84 eV to phonons, so the emission peaks at 5.36 eV. Of that relaxation, 0.47 eV is the correction for the cell's size, mostly for the ions' polarisation beyond it. The motion and its forces are only those within the cell. By the forces that set off that motion, the phonons' mean energy is 76 meV, and so the Huang–Rhys factor is 24. That makes the band 0.88 eV wide at half its height in the cold, and 0.93 eV at 300 K. The two states' parabolas cross 3.9 eV up, which is the classical barrier to capture without light. Any error in DD-RSH-CAM's gap passes into these energies. Stiff modes rule the phonons' mean energy, so the Huang–Rhys factor is a lower bound. This hybrid's light wasn't checked against measurement.", "The levels on the other site are only for information, and are from r²SCAN's energies in the first supercell, counted from HSE06's valence-band top. On Si1 it costs 0.01 eV more in mid-gap, and has (0/−1) at 1.98 eV.", "Except in the state with two separate holes, each charge's spin was chosen at a k-point that splits degenerate levels, and in PBEsol unless another came close there, so a higher one may be the true one. Only the nearest neighbours are listed, so longer bonds may be left out. An element's sites are numbered in the order in which the structure lists them."]}, "run_times": {"this_property": ["Our DFT code, r²SCAN DFPT permittivity and Born charges with their ground state (32 atoms, 36 k-points, further k-points of its own for the field's response): 20 s on 16 vCPUs (AMD EPYC).", "Our DFT code, RPA@r²SCAN dielectric matrix at one q-point with its ground state (32 atoms, 2 k-points, 1,225 empty bands, 150 eV screening cutoff): 26 s on 16 vCPUs (AMD EPYC).", "Our DFT code, DD-RSH-CAM single point (32 atoms, 24 k-points): 87 s on 16 vCPUs (AMD EPYC).", "Our DFT code, DD-RSH-CAM's screened stand-in single point with band energies (32 atoms, 24 k-points, bands at 5 k-points): 2.0 min on 16 vCPUs (AMD EPYC).", "Our DFT code, r²SCAN single point (32 atoms, 36 k-points): 6 s on 16 vCPUs (AMD EPYC).", "Our DFT code, HSE06 single point with band energies (32 atoms, 24 k-points, bands at 5 k-points): 2.2 min on 16 vCPUs (AMD EPYC).", "Our DFT code, r²SCAN single point with band energies (32 atoms, 72 k-points, bands at 4 k-points): 13 s on 16 vCPUs (AMD EPYC).", "Our DFT code, r²SCAN DFPT Γ-point phonons, permittivity and Born charges with their ground state (32 atoms, 36 k-points, further k-points of its own for the field's response): 88 s on 16 vCPUs (AMD EPYC).", "pydefect, finite-size charge corrections, 54 runs: 2 to 4 s each on 4 vCPUs, summing to 2.4 min.", "Its runs, timed or not, include those on the perfect crystal, and the semilocal search for the defect's structures."]}}